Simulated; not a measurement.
{"formula": "C18H18Br2N2O2", "space_group": "P-1", "property": "orbital make-up of the electronic states", "method": {"name": "r²SCAN+rVV10, with Löwdin's projections of the states", "program": "our DFT code", "known_error": "In our tests on 61 crystals, our DFT code and VASP agreed within 0.05 eV on a centre and 1 point on a share nine times in ten, but another choice of orbitals often changes a share by 10 to 60% of itself, and typically moves a centre by 0.1 eV, or by 0.3 for an early metal's d and 0.7 for a metal's p."}, "notes": ["Our DFT code projects the states on free atoms' orbitals, made orthogonal by Löwdin's method, and our own script averages over energy, so counts and shares are approximate.", "A shell's centre is the mean energy of the middle 80% of its filled states, over all its element's atoms, and its marks are the means around their 10% and 90% points. Its count includes its share of the bonds, so a formally empty shell has one too.", "Energies are from the valence-band top, and states are counted down to −12 eV. A shell may have gaps between its marks, so its centre is a mean and needn't be a level. Weight in a distant band can pull a mark far out, and the centre too.", "The shares of the highest filled and the lowest empty state are means over any states that are degenerate with them. Those within 0.3 eV can differ, since a flatter band nearby can outweigh that state.", "The rest of the states lies in shells that aren't named, such as most elements' outer s, or in no orbital, as between the atoms.", "These states are calculated without spin–orbit coupling, which would split Br 4p.", "The remaining notes are on the crystal's structure and ground state.", "In a crystal of molecules, the gap in r²SCAN+rVV10 was typically 35 to 45% narrower than by G₀W₀ in our tests."], "caution": "Some of these results are doubtful; see the notes after them.", "structure": {"cell": {"a": 5.001, "b": 8.162, "c": 10.482, "alpha": 95.71, "beta": 100.63, "gamma": 94.23}, "sites": [["C", "2i", 0.0228, 0.2395, 0.0226], ["C", "2i", 0.0578, 0.8343, 0.7646], ["C", "2i", 0.0728, 0.9899, 0.5687], ["C", "2i", 0.0909, 0.1314, 0.3675], ["C", "2i", 0.1184, 0.392, 0.847], ["C", "2i", 0.135, 0.671, 0.2263], ["C", "2i", 0.1962, 0.3459, 0.9715], ["C", "2i", 0.2257, 0.8273, 0.0551], ["C", "2i", 0.3049, 0.7828, 0.1797], ["H", "2i", 0.108, 0.1105, 0.628], ["H", "2i", 0.1319, 0.2504, 0.4294], ["H", "2i", 0.2505, 0.4775, 0.8084], ["H", "2i", 0.2733, 0.9461, 0.5658], ["H", "2i", 0.2902, 0.0892, 0.3592], ["H", "2i", 0.3126, 0.2019, 0.1827], ["H", "2i", 0.358, 0.9139, 0.0184], ["H", "2i", 0.3919, 0.3943, 0.0312], ["H", "2i", 0.4981, 0.8355, 0.2391], ["O", "2i", 0.3087, 0.8347, 0.7912], ["N", "2i", 0.1075, 0.201, 0.1505], ["Br", "2i", 0.2559, 0.6026, 0.3942]], "relaxed_in": "r²SCAN+rVV10", "starting_structure": "a measured one from the Crystallography Open Database"}, "values": {"filled_shells": {"C 2p": {"electrons_per_atom": 2.7, "centre_eV": -4.94, "lower_mark_eV": -9.2, "upper_mark_eV": -1.3}, "H 1s": {"electrons_per_atom": 0.7, "centre_eV": -5.69, "lower_mark_eV": -9.8, "upper_mark_eV": -2.8}, "O 2p": {"electrons_per_atom": 4.7, "centre_eV": -3.24, "lower_mark_eV": -7.0, "upper_mark_eV": -0.8}, "N 2p": {"electrons_per_atom": 3.7, "centre_eV": -5.83, "lower_mark_eV": -10.2, "upper_mark_eV": -0.8}, "Br 4p": {"electrons_per_atom": 5.0, "centre_eV": -2.54, "lower_mark_eV": -5.6, "upper_mark_eV": -1.3}}, "shares_within_0.3_eV_of_the_valence_band_top_percent": {"C 2p": 55, "N 2p": 19, "Br 4p": 15, "O 2p": 9, "H 1s": 1, "the rest": 1}, "shares_within_0.3_eV_of_the_conduction_band_bottom_percent": {"C 2p": 84, "O 2p": 4, "H 1s": 2, "Br 4p": 2, "the rest": 8}, "shares_of_the_highest_filled_state_percent": {"C 2p": 55, "N 2p": 20, "Br 4p": 15, "O 2p": 9, "H 1s": 1, "the rest": 1}, "shares_of_the_lowest_empty_state_percent": {"C 2p": 85, "O 2p": 4, "H 1s": 2, "Br 4p": 1, "the rest": 7}}, "ground_state": {"method": "r²SCAN+rVV10", "program": "our DFT code", "energy_above_hull_meV_per_atom": 215, "magnetic_order": "none"}, "notes_on_the_results": {"notes": ["What a shell has below the lowest energy that is counted, as in the 2s bands of N, O and F, is left out, so its count can be short. That limit may run through a band here, so the marks and centres of N 2p may depend on it.", "The remaining notes are on the crystal's structure and ground state.", "Its volume ends 7% smaller than in the measured structure from which it began. The calculation leaves out thermal and zero-point expansion."]}, "run_times": {"this_property": ["Our DFT code, r²SCAN+rVV10 single point with density of states (42 atoms, 45 k-points, 504-point k-mesh for the density of states): 2.4 min on 16 vCPUs (Intel Xeon)."]}}